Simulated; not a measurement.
{"formula": "CaV2O4", "space_group": "Fddd", "property": "surface energy and band edges", "of": {"face": "(0 1 0)", "terminations": ["Ca, with 2 O at 0.90 Å beneath it as cut", "2 O, with 2 V at 0.20 Å beneath it as cut"]}, "method": {"name": "r²SCAN+U (U = 1 eV on V) on a slab", "program": "dft"}, "notes": ["The cut breaks 10.4 V–O (2.02 Å) and 5.2 Ca–O (2.19 Å) bonds per nm², for the two new faces together.", "The slab's two sides differ, so its energy and stress are their means, and any pair of numbers is in the order of the terminations.", "With a U, the d or f electrons at a face may have several states, and no other was sought.", "The slab is bare and stoichiometric. A learned potential (PET-OMat) chose its cut.", "The remaining notes are on the crystal's structure and ground state.", "In our tests on oxides, the gap in r²SCAN with a U missed measured ones by 0.5 eV on average, and was about as often too wide as too narrow.", "r²SCAN+U can choose the wrong magnetic order, or give one to a crystal that really has none."], "caution": "Some of these results are doubtful; see the notes after them.", "structure": {"origin_choice": 2, "cell": {"a": 8.215, "b": 8.777, "c": 9.33}, "sites": [["Ca", "8a", 0.125, 0.125, 0.125], ["V", "16d", 0.5, 0.5, 0.5], ["O", "32h", 0.0078, 0.0217, 0.7253]], "relaxed_in": "r²SCAN+U (U = 1 eV on V)", "starting_structure": "a calculated one from the Materials Project", "slab": {"atoms": 140, "thickness_A": 21.9, "surface_cell": {"a": 8.22, "b": 9.33, "gamma": 90.0}}}, "values": {"mean_surface_energy_J_per_m2": null, "ionisation_energy_eV": null, "electron_affinity_eV": null}, "ground_state": {"method": "r²SCAN+U", "program": "dft", "energy_above_hull_meV_per_atom": 77, "magnetic_order": "antiferromagnetic"}, "notes_on_the_results": {"notes": ["As cut, the slab has an electric field inside, from a polar cut or from charge that passes between its sides, and it wasn't relaxed. Another termination of this face needn't have one. Such a field tilts a slab's levels, and makes its energy depend on its thickness. So its figures are unreliable, and none is given as a value.", "The remaining notes are on the crystal's structure and ground state.", "The crystal's relaxation began in space group I4_1/amd with 14 atoms in the primitive cell, and didn't keep that symmetry.", "The crystal lies 77 meV per atom above another structure of this formula, one from the Materials Project in space group P2_1/c."], "on_the_method": {"known_error": "None applies, since it gives no value."}}, "run_times": {"this_property": ["The learned potential PET-OMat, first guess at the structure, which DFT may not use (28 atoms): 12 s on 4 vCPUs (AMD EPYC).", "The learned potential PET-OMat, screening and relaxations of candidate slabs, 4 runs: from 2.1 min (at most 96 atoms, 1 face) to 15 min (at most 200 atoms, 7 faces) on 16 vCPUs, summing to 27 min.", "r²SCAN+U relaxation in a fixed cell, 8 runs (spin-polarised): from 47 s (28 atoms, 54 k-points, 5 steps) to 31 min (140 atoms, 9 k-points, cell with vacuum, 6 steps) on 16 vCPUs, summing to 74 min.", "r²SCAN+U single point, 5 runs (28 atoms, spin-polarised): from 21 s (54 k-points) to 2.7 min (128 k-points) on 4 vCPUs, summing to 6.7 min.", "r²SCAN+U single point, 9 runs (spin-polarised): from 46 s (28 atoms, 105 k-points) to 57 min (140 atoms, 9 k-points, cell with vacuum) on 16 vCPUs, summing to 1.8 h.", "r²SCAN+U single point (112 atoms, 54 k-points, spin-polarised, cell with vacuum): 35 min on 32 vCPUs (Intel Xeon).", "r²SCAN+U single point with band energies (140 atoms, 16 k-points, bands at 20 k-points, spin-polarised, cell with vacuum): 34 min on 16 vCPUs (Intel Xeon).", "r²SCAN+U single point with band energies (28 atoms, 32 k-points, bands at 1 k-point, spin-polarised): 43 s on 4 vCPUs (Intel Xeon).", "HSE06 single point with band energies (28 atoms, 32 k-points, bands at 3 k-points, spin-polarised): 3.1 min on 16 vCPUs (AMD EPYC).", "HSE06 single point, with its SCF unconverged, 2 runs (84 atoms, 4 k-points, spin-polarised, cell with vacuum): 38 to 39 min each on 32 vCPUs (Intel Xeon).", "Together these used 127 vCPU-hours.", "These runs were for 5 cuts of its faces together."]}}